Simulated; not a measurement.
{"formula": "TaBr4F6", "space_group": "P2_1/c", "property": "relaxed structure and formation energy", "method": {"name": "r²SCAN+rVV10", "program": "dft", "known_error": "On crystals of molecules or chains in our tests, it missed measured formation enthalpies by 0.07 eV per atom and volumes by 3% on average; but in 131 F-rich crystals, r²SCAN+rVV10, mostly without a U, made every volume smaller than the measured one, by 6% on average. Its competing phases and elements may have used any of our builds. Put on one zero, their energies agreed within 0.13 meV per atom in nine of ten, but about one magnetic run in fifty ended in another state."}, "notes": ["The values with spin–orbit coupling rest on a further run, with no atom moved and the spins started along c. All the others leave it out.", "The hull is built from a list of measured and predicted phases of these elements, in the same method. Most of those were relaxed by a learned potential and then loosely by DFT, which in a few left the potential's cell as it was.", "In our tests the cohesive energies of 22 transition metals missed by 0.4 eV per atom on average, and a compound carries its elements' errors in proportion.", "The cohesive energy is relative to free atoms, and not to free molecules.", "A label such as Br1 counts that element's sites, in the structure's order.", "The formation energy is relative to bcc Ta, solid Br₂ and F₂ molecules.", "Our list of phases has no other structure of this formula, so none was compared.", "With spin–orbit coupling a gap in r²SCAN+rVV10 is usually too narrow, so it needn't be nearer the real one than the gap without.", "r²SCAN+rVV10 can choose the wrong magnetic order, or give one to a crystal that really has none."], "caution": "Some of these results are doubtful; see the notes after them.", "values": {"formation_energy_eV_per_atom": -2.043, "energy_above_hull_meV_per_atom": 0, "cohesive_energy_eV_per_atom": 3.82, "band_gap_eV": 0.3, "gap_is_direct": false, "least_direct_gap_eV": 0.4, "density_g_per_cm3": 4.68, "volume_Å3_per_atom": 19.81, "magnetic_order": "ferromagnetic", "kind_of_order_is_decided_in_this_method": false, "net_moment_μB_per_formula_unit": 1.0, "formation_energy_with_spin_orbit_eV_per_atom": -2.044, "band_gap_with_spin_orbit_eV": 0.19, "dimensions_of_bonding": 0, "is_polar": false, "nearest_neighbours_Å": {"Ta–F": 1.89, "Br–Br": 2.25}, "neighbours": {"Ta": "6 F (2 at 1.89, 2 at 1.91 and 2 at 1.92 Å) [TaF₆ octahedron]", "Br1": "1 Br at 2.25 Å", "Br2": "1 Br at 2.25 Å", "F1": "1 Ta at 1.91 Å", "F2": "1 Ta at 1.92 Å", "F3": "1 Ta at 1.89 Å"}, "lowest_mixture_of_other_formulas": [{"formula": "TaBr3F6", "space_group": "P-1", "share_of_atoms": 0.909, "formation_energy_eV_per_atom": -2.232, "structure_is_by_analogy": true}, {"formula": "Br2", "share_of_atoms": 0.091}], "energy_above_that_mixture_meV_per_atom": -14}, "structure": {"cell": {"a": 5.216, "b": 10.914, "c": 7.671, "beta": 86.37}, "sites": [["Ta", "2a", 0, 0, 0], ["Br", "4e", 0.236, 0.1288, 0.4456], ["Br", "4e", 0.4545, 0.6496, 0.8643], ["F", "4e", 0.1379, 0.5757, 0.2893], ["F", "4e", 0.1105, 0.6358, 0.6355], ["F", "4e", 0.3118, 0.0834, 1.0309]], "relaxed_in": "r²SCAN+rVV10", "before_relaxation": {"source": "a guess, made by putting other elements into another crystal's structure, and relaxing or resizing it with learned potentials", "space_group": "P2_1/c", "cell": {"a": 5.699, "b": 11.491, "c": 8.121, "beta": 90.9}, "sites": [["Ta", "2a", 0, 0, 0], ["Br", "4e", 0.2655, 0.1172, 0.4366], ["Br", "4e", 0.4599, 0.6378, 0.8616], ["F", "4e", 0.0684, 0.5702, 0.2921], ["F", "4e", 0.1524, 0.6252, 0.6152], ["F", "4e", 0.2849, 0.0844, 0.999]]}}, "notes_on_the_results": {"notes": ["DFT reaches this structure both by itself and after a learned potential has taken the relaxation's first steps. No distortion of lower symmetry was looked for, except any that an order of spins or orbitals brings, so the crystal may be unstable against one.", "Another state ties with parallel spins, which are shown by convention.", "The strongest bonds, judged by their lengths, form separate TaF₆ and Br₂ groups, and the shortest contact between those is Br–F at 2.59 Å.", "The magnetic order is undecided, since the lowest states are too close to rank with confidence.", "The gap depends on the order: in r²SCAN+rVV10 and on the same k-points, another state, with opposed spins and no net moment, has a gap that is 0.09 eV wider.", "The band gap is indirect, from a point near k = (0.44, 0.01, 0.13) to Γ. Both edges of the gap belong to the minority spin. The least direct gap within one spin lies at a point near k = (0.4, 0, 0). Here k is in the reciprocal axes of the conventional cell.", "In r²SCAN+rVV10, a gap as narrow as this crystal's is often half the real one, or less."]}, "run_times": {"relaxation_and_ground_state": ["The learned potential PET-MAD, first guess at the structure, which DFT may not use (22 atoms): 10 s on 4 vCPUs (AMD EPYC).", "r²SCAN+rVV10 single point, 65 runs: from 4 s (22 atoms, 36 k-points, spin-polarised, light settings) to 42 s (44 atoms, 16 k-points, spin-polarised, light settings) on 16 vCPUs, summing to 15 min.", "r²SCAN+rVV10 relaxation, 7 runs (spin-polarised): from 7 s (22 atoms, 24 k-points, 2 steps) to 82 s (22 atoms, 54 k-points, 11 steps) on 16 vCPUs, summing to 2.8 min.", "r²SCAN+rVV10 single point with band energies, 4 runs (22 atoms, spin-polarised): from 19 s (108 k-points, bands at 42 k-points) to 45 s (108 k-points, bands at 120 k-points) on 16 vCPUs, summing to 2.0 min.", "r²SCAN+rVV10+SOC single point with band energies, 2 runs (22 atoms, 36 k-points): 17 s (with a search for the band edges over many further k-points) and 50 s (bands at 23 k-points) on 16 vCPUs.", "Together these used 5.5 vCPU-hours."]}}